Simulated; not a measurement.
{"formula": "YSc2IO8", "space_group": "Cmmm", "property": "effective masses", "method": {"name": "r²SCAN without spin–orbit coupling or phonons, as the bare bands' conductivity masses, averaged over each edge's carriers at 300 K", "program": "The DFT code and BoltzTraP2 26.3.1", "known_error": "In our tests against HSE06 with spin–orbit coupling, r²SCAN's mean masses were 8% off for the electrons of 12 semiconductors and 13% off for the holes of nine, which were mostly too light."}, "notes": ["A carrier's mass is the harmonic mean over directions.", "The distance to the next band is the least at one k-point, among the states within 0.1 eV of the edge.", "Coordinates of k are in the reciprocal axes of the conventional cell.", "The remaining notes are on the crystal's structure and ground state.", "The gap in r²SCAN is typically 20 to 30% too narrow, by our tests."], "structure": {"cell": {"a": 6.773, "b": 6.788, "c": 6.555}, "sites": [["Y", "2a", 0, 0, 0], ["Sc", "4l", 0, 0.5, 0.2424], ["I", "2d", 0, 0, 0.5], ["O", "4i", 0, 0.3177, 0], ["O", "4j", 0, 0.2773, 0.5], ["O", "8o", 0.1895, 0, 0.2899]], "relaxed_in": "r²SCAN", "starting_structure": "a calculated one from the Alexandria database"}, "values": {"electron_mass_mₑ": 0.81, "electron_masses_by_direction_mₑ": {"along a": 0.55, "along b": 0.83, "along c": 1.4}, "electron_density_of_states_mass_mₑ": 0.84, "effective_density_of_conduction_states_at_300_K_per_cm3": 1.9e+19, "conduction_bottom_at": "zone-boundary point k = (0, 1, 0)", "distance_to_the_next_conduction_band_eV": 2.74, "hole_mass_mₑ": 1.1, "hole_masses_by_direction_mₑ": {"along b": 0.41, "along c": 5.2, "along a": 26}, "hole_density_of_states_mass_mₑ": 4.9, "effective_density_of_valence_states_at_300_K_per_cm3": 2.7e+20, "valence_top_at": "near k = (0.68, 0, 0.5)", "distance_to_the_next_valence_band_eV": 0.01}, "ground_state": {"method": "r²SCAN", "program": "dft", "energy_above_hull_meV_per_atom": 34, "magnetic_order": "none"}, "run_times": {"this_property": ["r²SCAN single point with band energies, 3 runs (12 atoms, 72 k-points): from 9 s (bands at 1 k-point) to 14 s (bands at 75 k-points) on 4 vCPUs (Intel Xeon), summing to 36 s.", "r²SCAN single point with band energies, 4 runs (12 atoms, 72 k-points): from 10 s (bands at 254 k-points) to 12 s (bands at 320 k-points) on 16 vCPUs (Intel Xeon), summing to 44 s.", "BoltzTraP2, band interpolation and Boltzmann transport (12 atoms, 3 bands, 616 irreducible k-points): 29 s on 4 vCPUs (AMD EPYC).", "Together these used 16 vCPU-minutes."]}}